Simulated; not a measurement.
{"formula": "Sr2RhPuO6", "space_group": "P2_1/c", "property": "refractive index and optical absorption", "method": {"name": "r²SCAN by independent particles, moved to HSE06's gap, without excitons, local fields, phonons or spin–orbit coupling", "program": "dft", "known_error": "We have no test on magnets, and in our tests on 54 other crystals with direct gaps over 1.2 eV, it missed the refractive index measured below the gap by 3% on average."}, "notes": ["Spin–orbit coupling, which is left out, splits a partly filled f shell, and may change the gap and this spectrum markedly.", "The onsets share the error of HSE06's gap. We have no test on such magnets, and in our tests on four magnetic dioxides of actinides HSE06 missed the measured gap by 0.3 eV on average.", "Coordinates of k are in the reciprocal axes of the conventional cell.", "The remaining notes are on the crystal's structure and ground state.", "A partly filled 5f shell has several states in r²SCAN, and a calculation can end in one that is up to 0.1 eV per atom above the lowest, with another gap and another ranking of the magnetic orders.", "r²SCAN puts the filled 5f levels of plutonium too high and the empty ones too low, so the real gap may be much wider than r²SCAN's, as it was by 1.5 to 2 eV in our tests of three dioxides.", "r²SCAN can choose the wrong magnetic order, or give one to a crystal that really has none."], "caution": "Some of these results are doubtful; see the notes after them.", "values": {"refractive_index_at_long_wavelengths": 2.6, "electronic_permittivity": 6.74, "refractive_index_at_589_nm": 3.08, "refractive_index_at_589_nm_by_polarisation": {"nearly perpendicular to the bc plane": 3.04, "at 6° from c": 3.1, "along b": 3.16}, "birefringence_at_long_wavelengths": 0.151, "birefringence_at_589_nm": 0.126, "abbe_number": null, "onset_of_direct_absorption_at_1_per_μm_eV": 1.89, "onset_above_band_gap_eV": 0.02, "onset_of_direct_absorption_at_10_per_μm_eV": 2.01, "direct_absorption_at_589_nm_per_μm": 17, "efficiency_of_an_ideal_solar_cell_0.5_μm_thick_by_direct_absorption_percent": 24.5}, "structure": {"cell": {"a": 5.783, "b": 5.804, "c": 9.895, "beta": 125.06}, "sites": [["Sr", "4e", 0.2375, 0.0331, 0.7472], ["Rh", "2a", 0, 0, 0], ["Pu", "2d", 0.5, 0, 0.5], ["O", "4e", 0.1698, 0.222, 0.4603], ["O", "4e", 0.234, 0.7149, 0.4589], ["O", "4e", 0.3211, 0.0185, 0.2443]], "relaxed_in": "r²SCAN", "starting_structure": "a calculated one from the Alexandria database"}, "ground_state": {"method": "r²SCAN", "program": "dft", "energy_above_hull_meV_per_atom": 0, "magnetic_order": "ferromagnetic"}, "notes_on_the_results": {"notes": ["Every transition is moved up by 1.26 eV, which makes the least direct gap 1.89 eV, as in HSE06. The band gap in HSE06 is 1.87 eV, and without phonons nothing is absorbed between the two.", "The transition across r²SCAN's least direct gap, at a point near k = (0.45, 0, −0.22), is weak: its Kane energy 2|p|²/m is 0.04 eV, as a mean over polarisations. No transition at that point up to 3.0 eV higher has a mean Kane energy of 1 eV.", "The polarisations' onsets lie close together: their spread, from where one reaches 1 per μm to where all do, is 0.08 eV.", "Up to 9 eV, the mean ε₂, smoothed by 0.1 eV, has peaks of 7.1 at 2.8 eV, 3.8 at 4.7 eV and 5.2 at 6.2 eV.", "Light of 589 nm lies above the direct gap, so the index there is the real part of a complex one, which we haven't tested and which can change fast with the wavelength. The mean index doesn't rise from 656 nm to 486, where it is 3.25 and 3.19, so it has no Abbe number.", "Sunlight (AM1.5G) offers 17.8 mA/cm² above the band gap of 1.87 eV, of which a film 500 nm thick on a mirror, with no reflection at its front, absorbs 17.0. With only the radiative loss of a perfect absorber with that gap, a film's efficiency would be 24.5%. That is as uncertain as the absorption near the edge.", "The shift exceeds the gap that it corrects, so the strength of the absorption near the edge is uncertain. Where that absorption is strong, the index is uncertain too, even at long wavelengths. In a magnet one shift for all transitions is crude, and those within an ion's own shell, which colour many such crystals, are missing. With Pu, spin–orbit coupling could lower the edge by anything from almost nothing to about 1.2 eV, and no value from this spectrum is corrected for that. If p, d or f levels of Pu form a band edge, spin–orbit coupling mixes them, which can brighten a weak or forbidden transition, though not one that parity forbids. r²SCAN misplaces the f levels of Pu, so the transitions from or to them are unreliable.", "The remaining notes are on the crystal's structure and ground state.", "The ground state's moments on plutonium are the spins alone, without the orbital moments that spin–orbit coupling brings. The real moments on plutonium, and their order, may be quite different, or they may vanish."]}, "run_times": {"this_property": ["HSE06 single point with band energies, 2 runs (20 atoms, 30 k-points, bands at 11 k-points, spin-polarised): 13 to 16 min each on 16 vCPUs (Intel Xeon).", "PBEsol+U single point, 2 runs (20 atoms, 8 k-points, spin-polarised): 22 to 30 s each on 4 vCPUs (Intel Xeon).", "PBEsol+U search for the lowest filling of the orbitals (20 atoms, 8 k-points, spin-polarised, light settings): 64 s on 4 vCPUs (Intel Xeon).", "r²SCAN single point with independent-particle optics, 2 runs (20 atoms, 192 k-points, spin-polarised): 3.6 min (1 k-point for the optics, 80 empty bands) and 27 min (113 empty bands, k·p interpolation between the k-points) on 16 vCPUs (Intel Xeon).", "Together these used 16 vCPU-hours."]}}